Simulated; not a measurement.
{"formula": "CsRbNpCl6", "space_group": "P-31c", "property": "effective masses", "method": {"name": "r²SCAN+rVV10 without spin–orbit coupling or phonons, as the bare bands' conductivity masses, averaged over each edge's carriers at 300 K", "program": "The DFT code and BoltzTraP2 26.3.1"}, "notes": ["A carrier's mass is the harmonic mean over directions.", "The distance to the next band is the least at one k-point, among the states within 0.1 eV of the edge.", "A density-of-states mass is that of one band with both spins which would hold as many carriers.", "Spin–orbit coupling splits a degenerate valence top, and can make the holes' density-of-states mass lighter.", "The moments are held in their order, which a real crystal may have lost at 300 K. Another order, even of nearly the same energy, can halve or double a heavy mass.", "Values are capped at 50 mₑ. A heavier mass is only rough, and the interpolation's noise can make it far too light.", "In reality an actinide's 5f bands are much changed by spin–orbit coupling and by correlation, which are left out, so the figures for any edge that is made of them are only a rough guide.", "The remaining notes are on the crystal's structure and ground state.", "A partly filled 5f shell has several states in r²SCAN, and a calculation can end in one that is up to 0.1 eV per atom above the lowest, with another gap and another ranking of the magnetic orders.", "The ground state's moments on neptunium are the spins alone, without the orbital moments that spin–orbit coupling brings. The real moments on neptunium, and their order, may be quite different, or they may vanish.", "r²SCAN puts the filled 5f levels of neptunium too high and the empty ones too low, so the real gap may be much wider than r²SCAN's, as it was by 1.5 to 2 eV in our tests of three dioxides.", "With spin–orbit coupling a gap in r²SCAN+rVV10 is usually too narrow, so it needn't be nearer the real one than the gap without.", "r²SCAN+rVV10 can choose the wrong magnetic order, or give one to a crystal that really has none."], "caution": "Some of these results are doubtful; see the notes after them.", "values": {"electron_mass_mₑ": "over 50", "electron_masses_by_direction_mₑ": {"in the ab plane": "over 50", "along c": "over 50"}, "electron_density_of_states_mass_mₑ": 21, "effective_density_of_conduction_states_at_300_K_per_cm3": 2.4e+21, "conduction_bottom_at": "Γ", "distance_to_the_next_conduction_band_of_its_spin_eV": 0.0, "distance_to_the_conduction_bottom_of_the_other_spin_eV": 0.48, "hole_mass_mₑ": 35, "hole_masses_by_direction_mₑ": {"in the ab plane": "over 50", "along c": 13}, "hole_density_of_states_mass_mₑ": 17, "effective_density_of_valence_states_at_300_K_per_cm3": 1.7e+21, "valence_top_at": "Γ", "distance_to_the_next_valence_band_of_its_spin_eV": 0.0, "distance_to_the_valence_top_of_the_other_spin_eV": 0.99}, "structure": {"cell": {"a": 8.305, "c": 10.626}, "sites": [["Cs", "2c", "1/3", "2/3", 0.25], ["Rb", "2b", 0, 0, 0], ["Np", "2d", "2/3", "1/3", 0.25], ["Cl", "12i", 0.0808, 0.4008, 0.6116]], "relaxed_in": "r²SCAN+rVV10", "starting_structure": "a calculated one from the Alexandria database"}, "ground_state": {"method": "r²SCAN+rVV10", "program": "dft", "energy_above_hull_meV_per_atom": 63, "magnetic_order": "ferromagnetic", "kind_of_order_is_decided_in_this_method": false}, "notes_on_the_results": {"notes": ["Electrons, whose edge lies at Γ: 94 mₑ in the ab plane and 63 along c, with a harmonic mean of 81. Their density-of-states mass, that of one band with both spins which would hold as many carriers as all their valleys do, is 20.7 mₑ. Two bands of one spin meet at the edge, to within 5 meV. The other spin's edge lies about 0.48 eV higher.", "Holes, whose edge lies at Γ: 180 mₑ in the ab plane and 13.4 along c, with a harmonic mean of 35.0. Their density-of-states mass, that of one band with both spins which would hold as many carriers as all their valleys do, is 16.9 mₑ. Two bands of one spin meet at the edge, to within 5 meV. The other spin's edge lies about 0.99 eV lower.", "The gap of these bands, 1.85 eV, is well under HSE06's, 3.61, so their edges may be other states than the real ones, or have other shapes.", "The interpolation failed our checks on a uniform k-mesh of 81 points, so these masses are from one of 294, with any finer points near the band edges.", "The remaining notes are on the crystal's structure and ground state.", "The magnetic order is undecided, since the lowest states are too close to rank with confidence. The spins lie 7.2 Å or more apart and hardly couple, so they would be paramagnetic at all but the lowest temperatures.", "The gap depends on the order: in r²SCAN+rVV10 and on the same k-points, another state, with opposed spins and no net moment, has a gap that is 0.07 eV wider."], "on_the_method": {"known_error": "We have no test on magnets or on bands as narrow as its electrons' and holes', whose masses depend strongly on the functional, and whose real carriers often hop as small polarons."}}, "run_times": {"this_property": ["r²SCAN+rVV10 single point with band energies, 11 runs (18 atoms, 81 k-points, spin-polarised): from 55 s (bands at 72 k-points) to 11 min (bands at 320 k-points) on 16 vCPUs, summing to 30 min.", "BoltzTraP2, band interpolation and Boltzmann transport, 2 runs (18 atoms, 16 bands): 6 s (56 irreducible k-points) and 6 s (172 irreducible k-points) on 4 vCPUs (AMD EPYC).", "Together these used 8.1 vCPU-hours."]}}